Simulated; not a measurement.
{"material": "WP2", "space_group": "Cmc2_1 (36)", "method": "Plane-wave PAW DFT in our DFT code, on a perfect, fully ordered crystal, which may really be disordered, or stable only at another pressure or temperature. The main method, r²SCAN, relaxed it at 0 K within its space group, and searched its primitive cell for a lower electronic or magnetic state. Its Fermi surface is in r²SCAN, PBEsol, LAK (the meta-GGA of Lebeda, Aschebrock and Kümmel), HSE06 and r²SCAN with spin–orbit coupling, all from that structure and any moments, with no further search. Spin–orbit coupling is left out unless it's named. The interpolated bands were cut into sheets at a row of energies, for a thermal mean at 295 K, and Chambers's formula was summed over the electrons' semiclassical orbits on them, without magnetic breakdown. Except in any section on phonons, the scattering isn't calculated. Every state is assumed to have either the same mean free path λ or the same relaxation time, whose size then cancels from the weak-field Hall coefficient.", "definitions": "The Hall tensor R is that of E = (R B) × J, and is negative for electrons. Its mean is a third of its trace. The Hall density is 1/|eR|, from that mean, and counts the carriers only for a single round pocket. ρλ is the resistivity times an equal path, and its mean is that of the mean conductivity. The Hall mobility is the size of the mean R over the mean resistivity, so in an anisotropic metal it mixes directions. It's left out where the anisotropy is extreme, or puts it above the mobility for every choice of axes. The ballistic conductance is per area of the named plane. x lies along a, y in the plane of a and b, and z at right angles to both.", "tests": "Our tests, as shares of a Hall tensor's largest component (or of 0.5e-10 m³/C, if that is more), for assumed scattering: in the main method, finer meshes and sheets moved about 4,000 metals' tensors at 0 K by a median 0.3%, about one in 100 by over 10%, and the worst by 56%. Our own sum over the triangles stands in for the orbits where the usual sheets failed, where ρλ differs over tenfold between directions, or where the tensors at 0 and 295 K lie very far apart. In PBEsol, VASP with BoltzTraP2 repeated 131 cells of up to 8 atoms within a median 2.5% for equal paths and 5% for equal times, though a tenth were over about 20% off, and the worst 73%. The finer settings moved the mean transverse magnetoresistance at 100 T nm by a median 0.3% of itself and up to 20%, where it's over 0.001%. HSE06's k-mesh is twice as coarse as the others', and neither it nor the phonons' meshes were tested.", "lab_check": "Our Hall coefficients missed their lab check, which was fixed beforehand for equal paths. In 15 nonmagnetic compounds at room temperature, two of them silicides and none an aluminide, the main method's differed from the measured ones by a median 59%, with one sign wrong, and 5 of 14 elements' signs were wrong too. For equal times the compounds' differed by 57%, with no sign wrong. With the phonons' own scattering they differed by 39%, with no sign wrong, in the 14 that gave a value. Most of the measurements are of films or were read off figures, and three doubtful ones were left out. Other studies of three of our worst misses, which we looked for only afterwards, differ from those used by up to tenfold and lie nearer to ours, so these figures may overstate our errors up to twofold.", "series": ["The P–W system: Hall coefficients"], "doubts": ["Some of these results are doubtful; see the notes after them."], "with_the_phonons'_scattering": {"method": "The linearised Boltzmann equation was solved at 295 K, at each functional's own 0 K lattice and without spin–orbit coupling, with harmonic phonons and their couplings from density-functional perturbation theory. It leaves out thermal expansion, anharmonicity, defects and all other scattering. The mean free path is ρλ over the resistivity, averaged over three axes.", "by_method": {"r²SCAN": {"Hall_coefficient_1e-10_m3_C": {"field along a": -22.3, "field along b": -8.68, "field along c": -26.7, "mean": -19.2}, "resistivity_uohm_cm": {"along a": 34.1, "along b": 47.0, "along c": 25.9, "mean": 33.6}, "mean_free_path_nm": 13.0, "Hall_mobility_cm2_V_s": 57.0, "cell_lengths_A": [3.183, 11.173, 4.99]}}, "the_resistivity's_lab_check": "This method missed its lab check. At room temperature the main method differed from the measured phonon-limited resistivities of 10 compounds by a factor of 1.6 on average (7 too low). Studies of one compound can differ by 70%. It differed from 16 less certain values, most of which include defects' resistance, by a factor of 1.9 on average (15 too low)."}, "Hall_coefficient_at_295_K_for_assumed_scattering_1e-10_m3_C": {"r²SCAN": {"equal_mean_free_paths": {"field along a": -6.11, "field along b": 4.32, "field along c": -18.4, "mean": -6.73}, "equal_relaxation_times": {"field along a": -18.3, "field along b": -10.2, "field along c": -28.7, "mean": -19.1}}, "PBEsol": {"equal_mean_free_paths": {"field along a": -5.81, "field along b": 3.64, "field along c": -17.6, "mean": -6.59}, "equal_relaxation_times": {"field along a": -16.5, "field along b": -8.39, "field along c": -25.4, "mean": -16.7}}, "LAK": {"equal_mean_free_paths": {"field along a": -4.97, "field along b": 4.29, "field along c": -19.0, "mean": -6.57}, "equal_relaxation_times": {"field along a": -18.3, "field along b": -12.4, "field along c": -31.6, "mean": -20.8}}, "HSE06": {"equal_mean_free_paths": {"field along a": -7.51, "field along b": 5.89, "field along c": -27.2, "mean": -9.62}, "equal_relaxation_times": {"field along a": -29.8, "field along b": -20.4, "field along c": -47.7, "mean": -32.7}}, "r²SCAN with spin–orbit coupling": {"equal_mean_free_paths": {"field along a": -5.53, "field along b": 4.26, "field along c": -18.0, "mean": -6.43}, "equal_relaxation_times": {"field along a": -17.2, "field along b": -9.59, "field along c": -27.9, "mean": -18.2}}}, "its_mean_for_equal_paths": {"sign": "All 5 methods with a value have it negative, though they share that assumption.", "range_across_methods_1e-10_m3_C": 3.19, "as_percent_of_their_mean_size": 44.0}, "from_that_mean": {"r²SCAN": {"sign": "as of electrons", "Hall_density_1e22_per_cm3": 0.927, "Hall_density_per_atom": 0.137, "Hall_mobility_for_each_nm_of_path_cm2_V_s": 1.61}, "PBEsol": {"sign": "as of electrons", "Hall_density_1e22_per_cm3": 0.948, "Hall_density_per_atom": 0.14, "Hall_mobility_for_each_nm_of_path_cm2_V_s": 1.66}, "LAK": {"sign": "as of electrons", "Hall_density_1e22_per_cm3": 0.95, "Hall_density_per_atom": 0.141, "Hall_mobility_for_each_nm_of_path_cm2_V_s": 1.54}, "HSE06": {"sign": "as of electrons", "Hall_density_1e22_per_cm3": 0.649, "Hall_density_per_atom": 0.096, "Hall_mobility_for_each_nm_of_path_cm2_V_s": 1.89}, "r²SCAN with spin–orbit coupling": {"sign": "as of electrons", "Hall_density_1e22_per_cm3": 0.971, "Hall_density_per_atom": 0.144, "Hall_mobility_for_each_nm_of_path_cm2_V_s": 1.54}}, "by_band_in_r²SCAN_for_equal_paths": {"about": "The bands near the Fermi level, upwards in energy, but for those with next to no part. Two that a screw axis sticks together on a face of the zone count as one.", "bands": [{"percent_of_the_conductivity": 46.0, "part_of_the_mean_Hall_coefficient_1e-10_m3_C": 5.78}, {"percent_of_the_conductivity": 54.0, "part_of_the_mean_Hall_coefficient_1e-10_m3_C": -12.5}]}, "magnetoresistance": {"about": "The rise of the resistivity in a field, in % and to no finer than 0.001, for equal paths. It depends only on the field times the path. A mean is over fields and currents along x, y and z. These values have no lab check.", "transverse_mean": {"r²SCAN": {"100 T nm": 0.53, "1000 T nm": 28.0}, "PBEsol": {"100 T nm": 0.56, "1000 T nm": 28.0}, "LAK": {"100 T nm": 0.53, "1000 T nm": 29.0}, "HSE06": {"100 T nm": 0.64, "1000 T nm": 35.0}, "r²SCAN with spin–orbit coupling": {"100 T nm": 0.56, "1000 T nm": 29.0}}, "longitudinal_mean": {"r²SCAN": {"100 T nm": 0.084, "1000 T nm": 4.7}, "PBEsol": {"100 T nm": 0.086, "1000 T nm": 4.8}, "LAK": {"100 T nm": 0.089, "1000 T nm": 5.0}, "HSE06": {"100 T nm": 0.11, "1000 T nm": 5.5}, "r²SCAN with spin–orbit coupling": {"100 T nm": 0.091, "1000 T nm": 5.0}}, "in_r²SCAN_at_100_T_nm": {"field along x": {"current along x": 0.052, "current along y": 0.53, "current along z": 0.22}, "field along y": {"current along x": 0.79, "current along y": 0.15, "current along z": 0.67}, "field along z": {"current along x": 0.3, "current along y": 0.64, "current along z": 0.045}}}, "Fermi_surface": {"r²SCAN": {"rho_lambda_1e-16_ohm_m2": {"along a": 38.2, "along b": 75.1, "along c": 31.0, "mean": 41.8}, "mean_speed_1e5_m_s": 4.75, "ballistic_conductance_1e15_S_m2": {"(001)": 0.211, "(100)": 0.193, "(010)": 0.109, "(110)": 0.189, "(101)": 0.192, "(011)": 0.205, "(111)": 0.189}}, "PBEsol": {"rho_lambda_1e-16_ohm_m2": {"along a": 36.0, "along b": 70.9, "along c": 29.8, "mean": 39.8}, "mean_speed_1e5_m_s": 4.6, "ballistic_conductance_1e15_S_m2": {"(001)": 0.221, "(100)": 0.205, "(010)": 0.115, "(110)": 0.2, "(101)": 0.201, "(011)": 0.216, "(111)": 0.199}}, "LAK": {"rho_lambda_1e-16_ohm_m2": {"along a": 39.1, "along b": 76.0, "along c": 31.5, "mean": 42.6}, "mean_speed_1e5_m_s": 4.75, "ballistic_conductance_1e15_S_m2": {"(001)": 0.207, "(100)": 0.189, "(010)": 0.107, "(110)": 0.185, "(101)": 0.189, "(011)": 0.201, "(111)": 0.186}}, "HSE06": {"rho_lambda_1e-16_ohm_m2": {"along a": 45.3, "along b": 101.0, "along c": 37.3, "mean": 51.0}, "mean_speed_1e5_m_s": 4.91, "ballistic_conductance_1e15_S_m2": {"(001)": 0.174, "(100)": 0.161, "(010)": 0.0858, "(110)": 0.157, "(101)": 0.161, "(011)": 0.168, "(111)": 0.159}}, "r²SCAN with spin–orbit coupling": {"rho_lambda_1e-16_ohm_m2": {"along a": 38.6, "along b": 73.8, "along c": 30.9, "mean": 41.8}, "mean_speed_1e5_m_s": 4.63, "ballistic_conductance_1e15_S_m2": {"(001)": 0.211, "(100)": 0.192, "(010)": 0.111, "(110)": 0.188, "(101)": 0.191, "(011)": 0.205, "(111)": 0.189}}}, "at_0_K": {"Hall_coefficient_1e-10_m3_C": {"r²SCAN": {"equal_mean_free_paths": {"field along a": -6.13, "field along b": 4.33, "field along c": -18.4, "mean": -6.72}, "equal_relaxation_times": {"field along a": -18.6, "field along b": -10.2, "field along c": -28.7, "mean": -19.2}}, "LAK": {"equal_mean_free_paths": {"field along a": -5.02, "field along b": 4.32, "field along c": -19.0, "mean": -6.55}, "equal_relaxation_times": {"field along a": -18.5, "field along b": -12.4, "field along c": -31.6, "mean": -20.9}}, "HSE06": {"equal_mean_free_paths": {"field along a": -7.88, "field along b": 6.18, "field along c": -27.3, "mean": -9.68}, "equal_relaxation_times": {"field along a": -30.3, "field along b": -20.5, "field along c": -48.0, "mean": -32.9}}, "r²SCAN with spin–orbit coupling": {"equal_mean_free_paths": {"field along a": -5.6, "field along b": 4.29, "field along c": -18.0, "mean": -6.43}, "equal_relaxation_times": {"field along a": -17.5, "field along b": -9.59, "field along c": -27.9, "mean": -18.3}}}, "largest_change_of_a_component_with_finer_meshes_and_sheets_in_r²SCAN": {"equal_mean_free_paths": {"1e-10_m3_C": 0.017, "percent_of_the_largest_component": 0.1}, "equal_relaxation_times": {"1e-10_m3_C": 0.037, "percent_of_the_largest_component": 0.1}}}, "copper_calculated_likewise": {"Hall_coefficient_at_295_K_1e-10_m3_C": {"with_the_phonons'_scattering": {"r²SCAN": -0.399, "PBEsol": -0.389, "RPBE": -0.477}, "equal_mean_free_paths": {"r²SCAN": -0.357, "PBEsol": -0.358, "LAK": -0.35, "HSE06": -0.375}, "equal_relaxation_times": {"r²SCAN": -0.452, "PBEsol": -0.453, "LAK": -0.444, "HSE06": -0.472}}, "transverse_magnetoresistance_at_100_T_nm_percent": {"r²SCAN": 0.027, "PBEsol": 0.027, "LAK": 0.027, "HSE06": 0.028}}, "structure_in_r²SCAN": {"conventional_cell": {"lengths_A": [3.1827, 11.1733, 4.9896], "angles_deg": [90.0, 90.0, 90.0]}, "primitive_vectors_A": [[1.5913, -5.5866, 0.0], [1.5913, 5.5866, 0.0], [0.0, 0.0, 4.9896]], "fractional_sites": [["W", 0.9066, 0.0934, 0.0], ["W", 0.0934, 0.9066, 0.5], ["P", 0.7006, 0.2994, 0.1986], ["P", 0.2994, 0.7006, 0.6986], ["P", 0.5692, 0.4308, 0.8816], ["P", 0.4308, 0.5692, 0.3816]]}, "notes_on_the_results": {"doubts": ["For a field along at least one axis, the Hall coefficient's sign depends on the scattering.", "In r²SCAN its ρλ differs 2.4-fold between directions, so a polycrystal's Hall coefficient can lie far from this mean."]}, "run_times": ["r²SCAN relaxation of the crystal, with a search for lower electronic states, in our DFT code (6 atoms): 318 s on 32 vCPUs (AMD EPYC 9755).", "r²SCAN Fermi sheets at 295 K, with their orbits in a magnetic field, in our DFT code (6 atoms): 23 s on 16 vCPUs (AMD EPYC).", "r²SCAN Fermi sheets at 0 K, with their orbits in a magnetic field, in our DFT code, 2 runs (6 atoms): 17 to 101 s each on 16 vCPUs (AMD EPYC, Intel Xeon).", "PBEsol Fermi sheets at 295 K, with their orbits in a magnetic field, in our DFT code (6 atoms): 59 s on 16 vCPUs (Intel Xeon).", "LAK Fermi sheets at 295 K, with their orbits in a magnetic field, in our DFT code (6 atoms): 30 s on 16 vCPUs (AMD EPYC).", "LAK Fermi sheets at 0 K, with their orbits in a magnetic field, in our DFT code (6 atoms): 49 s on 16 vCPUs (AMD EPYC 9755).", "HSE06 Fermi sheets at 295 K, with their orbits in a magnetic field, in our DFT code (6 atoms): 86 s on 16 vCPUs (AMD EPYC).", "HSE06 Fermi sheets at 0 K, with their orbits in a magnetic field, in our DFT code (6 atoms): 70 s on 16 vCPUs (AMD EPYC).", "r²SCAN with spin–orbit coupling Fermi sheets at 295 K, with their orbits in a magnetic field, in our DFT code (6 atoms): 74 s on 16 vCPUs (AMD EPYC).", "r²SCAN with spin–orbit coupling Fermi sheets at 0 K, with their orbits in a magnetic field, in our DFT code (6 atoms): 70 s on 16 vCPUs (AMD EPYC).", "r²SCAN phonons and their Hall coefficient, in our DFT code (6 atoms): 6,659 s on 32 vCPUs (Intel Xeon)."]}